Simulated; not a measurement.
{"formula": "LaCu4Au", "space_group": "F-43m", "property": "relaxed structure and formation energy", "method": {"name": "r²SCAN", "program": "dft", "known_error": "On alloys and other crystals with few anions or none in our tests, it missed measured formation enthalpies by 0.05 eV per atom and volumes by 1.5% on average. Its competing phases and elements may have used any of our builds. Put on one zero, their energies agreed within 0.13 meV per atom in nine of ten, but about one magnetic run in fifty ended in another state."}, "notes": ["A learned potential took the relaxation's first steps, and DFT finished it. No distortion of lower symmetry was looked for, except any that an order of spins or orbitals brings, so the crystal may be unstable against one.", "The values with spin–orbit coupling rest on a further run, with no atom moved. All the others leave it out.", "The hull is built from a list of measured and predicted phases of these elements, in the same method. Most of those were relaxed by a learned potential and then loosely by DFT, which in a few left the potential's cell as it was.", "In our tests the cohesive energies of 22 transition metals missed by 0.4 eV per atom on average, and a compound carries its elements' errors in proportion.", "The states at the Fermi level are averaged over about 0.1 eV.", "The formation energy is relative to double hcp La, fcc Cu and fcc Au.", "Our list of phases has no other structure of this formula, so none was compared."], "structure": {"cell": {"a": 7.24}, "sites": [["La", "4a", 0, 0, 0], ["Cu", "16e", 0.623, 0.623, 0.623], ["Au", "4c", 0.25, 0.25, 0.25]], "relaxed_in": "r²SCAN", "before_relaxation": {"source": "a calculated one from the Alexandria database", "space_group": "F-43m", "cell": {"a": 7.308}, "sites": [["La", "4a", 0, 0, 0], ["Cu", "16e", 0.6232, 0.6232, 0.6232], ["Au", "4c", 0.25, 0.25, 0.25]]}}, "values": {"formation_energy_eV_per_atom": -0.263, "energy_above_hull_meV_per_atom": 46, "cohesive_energy_eV_per_atom": 4.09, "band_gap_eV": 0.0, "states_at_fermi_level_per_eV_per_atom": 0.4, "unenhanced_sommerfeld_coefficient_mJ_per_K2_per_mol_of_atoms": 0.95, "density_g_per_cm3": 10.33, "volume_Å3_per_atom": 15.81, "magnetic_order": "none", "formation_energy_with_spin_orbit_eV_per_atom": -0.27, "band_gap_with_spin_orbit_eV": 0.0, "states_at_fermi_level_with_spin_orbit_per_eV_per_atom": 0.38, "dimensions_of_bonding": 3, "is_polar": false, "nearest_neighbours_Å": {"Cu–Cu": 2.52, "Cu–Au": 3.0, "La–Cu": 3.01}, "neighbours": {"La": "12 Cu at 3.01 Å and 4 Au at 3.13 Å", "Cu": "6 Cu (3 at 2.52 and 3 at 2.60 Å), 3 Au at 3.00 Å and 3 La at 3.01 Å [icosahedron]", "Au": "12 Cu at 3.00 Å and 4 La at 3.13 Å"}, "lowest_mixture_of_other_formulas": [{"formula": "LaCu13", "space_group": "Fm-3c", "share_of_atoms": 0.718, "formation_energy_eV_per_atom": -0.077, "structure_is_from": "the Materials Project"}, {"formula": "La3Au4", "space_group": "R-3", "share_of_atoms": 0.224, "formation_energy_eV_per_atom": -0.904, "structure_is_by_analogy": true}, {"formula": "LaAu2", "space_group": "Imma", "share_of_atoms": 0.058, "formation_energy_eV_per_atom": -0.883, "structure_is_from": "the Materials Project"}], "energy_above_that_mixture_meV_per_atom": 46}, "notes_on_the_results": {"notes": ["The relaxed crystal is itself among the listed phases, one built by analogy with a form of GdCu₄Au.", "No lower state came from starting with parallel spins."]}, "run_times": {"relaxation_and_ground_state": ["The learned potential PET-MAD, first guess at the structure, which DFT may not use (6 atoms): 12 s on 4 vCPUs (AMD EPYC).", "r²SCAN single point, 5 runs (6 atoms): from 6 s (7×7×7 k-mesh, light settings) to 11 s (1,024 k-points) on 4 vCPUs (AMD EPYC), summing to 41 s.", "r²SCAN relaxation (6 atoms, 432 k-points, 4 steps): 13 s on 4 vCPUs (AMD EPYC).", "r²SCAN single point with band energies (6 atoms, 8×8×8 k-mesh, bands at 96 k-points): 18 s on 4 vCPUs (AMD EPYC).", "r²SCAN single point with density of states (6 atoms, 6×6×6 k-mesh, 12×12×12 k-mesh for the density of states): 11 s on 4 vCPUs (AMD EPYC).", "r²SCAN+SOC single point with density of states (6 atoms, 6×6×6 k-mesh, 12×12×12 k-mesh for the density of states): 11 s on 16 vCPUs (AMD EPYC).", "Together these used 9.3 vCPU-minutes."]}}